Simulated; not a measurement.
{"formula": "Li4TiO4", "space_group": "Cmcm", "property": "Seebeck coefficient against doping and temperature", "of": {"carriers": "holes"}, "method": {"name": "Boltzmann equation at a constant relaxation time, on HSE06's bands with spin–orbit coupling, as our own script fitted them to its levels and r²SCAN's", "program": "The DFT code and BoltzTraP2 26.3.1", "known_error": "In our only tests with gaps over 1 eV in r²SCAN, on three oxides and TiCoSb, whose gaps reach 2.2 eV, it fell short of all 14 measured coefficients, typically by a third."}, "notes": ["BoltzTraP2 interpolated the bands from 134 k-points that symmetry leaves distinct, and misses further points near the edges by about 4 meV.", "Each mass is that of one parabolic band with as many holes and the same conductivity or Seebeck coefficient.", "The values without an axis are for grains of all orientations side by side.", "While one sign of carrier conducts, the coefficient depends on how the relaxation time changes with energy, and not on its length. The second set of values has scattering in proportion to the density of states, which in doped crystals missed measurements by more, nearly always falling short, and sometimes had the wrong sign.", "Doping only moves the Fermi level in the static crystal's bands, which is crude at 10²¹ per cm³. Phonon drag and polarons are left out, and whether the crystal can be so doped or so heated isn't calculated.", "The remaining notes are on the crystal's structure and ground state.", "In a wide-gap oxide of Ti, V, Nb, Ta, Mo or W, the gap in r²SCAN is typically 0 to 15% below the measured edge of absorption, by our tests."], "caution": "Some of these results are doubtful; see the notes after them.", "values": {"net_doping_per_cm3": [1e+18, 1e+19, 1e+20, 1e+21], "seebeck_coefficient_microvolt_per_K": {"300 K": [740, 543, 351, 182], "600 K": [844, 646, 448, 254], "900 K": [884, 685, 487, 290]}, "seebeck_coefficient_with_scattering_by_density_of_states_microvolt_per_K": {"300 K": [593, 395, 205, 64], "600 K": [745, 546, 350, 172], "900 K": [818, 620, 422, 232]}, "seebeck_coefficient_by_axis_microvolt_per_K": {"a": {"300 K": [698, 500, 308, 146], "600 K": [811, 613, 415, 224], "900 K": [858, 659, 461, 265]}, "b": {"300 K": [738, 540, 349, 181], "600 K": [864, 666, 468, 277], "900 K": [908, 710, 512, 315]}, "c": {"300 K": [786, 588, 393, 207], "600 K": [858, 660, 462, 264], "900 K": [888, 690, 492, 293]}}, "conductivity_over_relaxation_time_1e18_per_ohm_m_s": {"300 K": [0.0091, 0.091, 0.89, 7.5], "600 K": [0.0059, 0.059, 0.59, 5.6], "900 K": [0.0047, 0.047, 0.47, 4.5]}, "conductivity_over_relaxation_time_by_axis_1e18_per_ohm_m_s": {"a": {"300 K": [0.012, 0.12, 1.1, 7.9], "600 K": [0.0057, 0.057, 0.56, 5.0], "900 K": [0.0039, 0.039, 0.39, 3.6]}, "b": {"300 K": [0.0041, 0.04, 0.39, 3.3], "600 K": [0.0028, 0.028, 0.28, 2.7], "900 K": [0.0025, 0.025, 0.25, 2.4]}, "c": {"300 K": [0.011, 0.11, 1.1, 11], "600 K": [0.0093, 0.093, 0.93, 9.1], "900 K": [0.0077, 0.077, 0.77, 7.5]}}, "fermi_level_below_the_valence_band_top_eV": {"300 K": [-0.14, -0.08, -0.02, 0.05], "600 K": [-0.37, -0.25, -0.14, -0.01], "900 K": [-0.62, -0.44, -0.27, -0.08]}, "conductivity_mass_in_electron_masses": {"300 K": [3.1, 3.1, 3.2, 3.8], "600 K": [4.8, 4.8, 4.8, 5.1], "900 K": [6.0, 6.0, 6.0, 6.2]}, "seebeck_mass_in_electron_masses": {"300 K": [6.8, 6.8, 7.1, 8.2], "600 K": [7.6, 7.6, 7.6, 7.6], "900 K": [6.8, 6.8, 6.8, 6.7]}, "highest_power_factor_over_relaxation_time_1e10_W_per_m_K2_s": {"300 K": 25, "600 K": 36, "900 K": 38}, "doping_at_that_power_factor_per_cm3": {"300 K": 1e+21, "600 K": 1e+21, "900 K": 1e+21}, "seebeck_coefficient_at_that_power_factor_microvolt_per_K": {"300 K": 182, "600 K": 254, "900 K": 290}, "gap_of_these_bands_eV": 6.46}, "structure": {"cell": {"a": 7.884, "b": 7.357, "c": 6.12}, "sites": [["Li", "8e", 0.1593, 0, 0], ["Li", "8g", 0.1456, 0.2682, 0.25], ["Ti", "4c", 0, 0.6589, 0.25], ["O", "8f", 0, 0.2031, 0.5016], ["O", "8g", 0.1982, 0.5308, 0.25]], "relaxed_in": "r²SCAN", "starting_structure": "a calculated one from the Materials Project"}, "ground_state": {"method": "r²SCAN", "program": "dft", "energy_above_hull_meV_per_atom": 0, "magnetic_order": "none"}, "notes_on_the_results": {"notes": ["The bands are r²SCAN's, corrected by a fit to HSE06's own levels at 40 k-points. Near the edges the fit misses a point that is left out of it by about 7 meV, on average.", "The bands have a gap of 6.46 eV, against a gap of 5.20 eV in r²SCAN with spin–orbit coupling.", "Within 0.3 eV of their top, the valence bands have maxima at Γ (one valley), at the zone-boundary point k = (0.5, 0.5, 0) (2 valleys, 0.05 eV lower), at a point near k = (0.56, 0, 0) (2 valleys, 0.07 eV lower), at Γ (one valley, 0.09 eV lower) and further off at other points. Here k is in the reciprocal axes of the conventional cell. Valleys with a barrier of under 15 meV between them count as one.", "The highest power factor is sought among the dopings of 10¹⁷ to 10²¹ per cm³ that give the coefficient the carriers' own sign, and leave the Fermi level within 0.5 eV of the gap. At 300, 600 and 900 K it is still rising at one of those limits.", "The remaining notes are on the crystal's structure and ground state.", "Learned potentials relaxed some other structures of this formula and put them higher, and DFT didn't calculate them, so one may still be lower."]}, "run_times": {"this_property": ["r²SCAN+SOC single point with band energies, 4 runs (18 atoms, 54 k-points): from 10 s (bands at 11 k-points) to 37 s (bands at 131 k-points) on 16 vCPUs (Intel Xeon), summing to 75 s.", "Gaussian-process model of a hybrid's correction to the bands, 3 runs: 1 to 2 s each on 4 vCPUs (AMD EPYC), summing to 5 s.", "HSE06+SOC single point with band energies, 2 runs (18 atoms, 3×3×3 k-mesh, light settings): 66 s (bands at 14 k-points) and 2.1 min (bands at 18 k-points) on 16 vCPUs (Intel Xeon).", "BoltzTraP2, band interpolation and Boltzmann transport (18 atoms, 22 bands, 134 irreducible k-points): 7 s on 4 vCPUs (AMD EPYC).", "BoltzTraP2, band interpolation and search for valleys (18 atoms, 22 bands, 134 irreducible k-points): 3 s on 4 vCPUs (AMD EPYC).", "Together these used 72 vCPU-minutes."]}}